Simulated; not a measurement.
{"formula": "KLiYF5", "space_group": "P2_1/c", "property": "point defect", "of": {"defect": "O on F's site", "site": ["F", "4e", 0.4619, 0.1058, 0.4627]}, "method": {"name": "r²SCAN supercell at one k-point, searched from several starting structures in PBEsol, corrected for its size, and set against HSE06's band edges", "program": "VASP 6.6.1, with our DFT code for the band edges and the permittivity, and pydefect 0.10.1 for the correction", "known_error": "Twenty-four acceptors' levels were 0.26 eV from measured ones on average, and mostly too deep; formation energies were 0.5 eV off for Schottky and Frenkel pairs, nearly all in halides, and a like calculation of neutral oxygen vacancies was 0.8 eV off."}, "notes": ["Only the nearest neighbours are listed, so longer bonds may be left out.", "The remaining notes are on the crystal's structure and ground state.", "The gap of a halide in r²SCAN is typically 25 to 35% too narrow, by our tests."], "caution": "Some of these results are doubtful; see the notes after them.", "values": {"stable_charges": null, "transition_levels": null, "formation_energy_with_fermi_level_at_valence_band_top_eV": null, "formation_energy_with_fermi_level_in_mid_gap_eV": null}, "structure": {"cell": {"a": 6.447, "b": 11.697, "c": 6.269, "beta": 113.58}, "sites": [["K", "4e", 0.0551, 0.1508, 0.0408], ["Li", "4e", 0.4394, 0.745, 0.5391], ["Y", "4e", 0.3176, 0.5026, 0.18], ["F", "4e", 0.044, 0.5095, 0.8249], ["F", "4e", 0.276, 0.6966, 0.2218], ["F", "4e", 0.2908, 0.175, 0.7834], ["F", "4e", 0.3345, 0.5331, 0.549], ["F", "4e", 0.4619, 0.1058, 0.4627]], "relaxed_in": "r²SCAN", "starting_structure": "a measured one from the Crystallography Open Database"}, "ground_state": {"method": "r²SCAN", "program": "our DFT code", "energy_above_hull_meV_per_atom": 0, "magnetic_order": "none"}, "notes_on_the_results": {"notes": ["Charges from +3 to −1 were calculated, in a supercell of 96 atoms whose images lie 10.6 Å apart. There, at one mean-value k-point, away from Γ, VASP relaxed 17 defect structures with PBEsol, and then, with r²SCAN, the best at each charge that the defect held. A relaxation stops, often at its first step in the second functional, once it is predicted to gain under 4 meV more in the first or 8 meV in the second, and that gain is counted. One that runs out of steps may have up to 50 meV left. The size correction (after Kumagai and Oba) uses a static permittivity of 6.5 to 6.7 by axis. Of three sites it is on the one that is lowest at a charge of −1, by 0.00 and 0.11 eV in PBEsol. Its other charges were started only there, and on another site its levels may differ. Of the five sites that F has, only three were calculated.", "The band edges are HSE06's, by our DFT code, 9.6 eV apart. Aligned by the mean electrostatic potential, HSE06's valence-band top lies 1.06 eV below r²SCAN's, and its conduction-band bottom 0.31 eV above r²SCAN's, whose gap is 8.19 eV with the supercell's settings. Unless it is said below, a deep level stays put while those edges move, so its depth changes by that edge's shift.", "The defect's levels aren't settled, since at a charge of +2 a run didn't finish or didn't settle.", "The study goes on without counting those runs of the defect, so none of the numbers below is settled. As the Fermi level rises through the gap, the defect's charge goes from +3 to +2, then +1, then 0, then −1. (+3/+2) lies 0.10 eV above the valence-band top and 9.46 eV below the conduction-band bottom. (+2/+1) lies 1.05 eV above the valence-band top and 8.51 eV below the conduction-band bottom. (+1/0) lies 1.88 eV above the valence-band top and 7.68 eV below the conduction-band bottom. (0/−1) lies 4.33 eV above the valence-band top and 5.23 eV below the conduction-band bottom. A missing state could only deepen the acceptor level.", "At a charge of −1, it has 1 Li at 1.82 Å and 2 Y at 2.14 Å, where F had 1 Li at 1.86 Å and 2 Y at 2.31 Å. At a charge of 0, with one unpaired electron and 90% of the atoms' spin on one O, it has 1 Li at 1.92 Å and 2 Y at 2.34 Å, where F had 1 Li at 1.86 Å and 2 Y at 2.31 Å. At a charge of +1, it has 1 F at 1.52 Å and 2 Y at 2.32 Å, where F had 1 Li at 1.86 Å and 2 Y at 2.31 Å (of which 1 Li is now 2.84 Å away), and lies 0.6 Å off the site. At a charge of +2, with one unpaired electron and 65% of the atoms' spin on one O, it has 1 F at 1.44 Å, where F had 1 Li at 1.86 Å and 2 Y at 2.31 Å (of which 1 Li is now 2.32 Å away and 2 Y are now 2.73 to 3.07 Å away), and lies 0.9 Å off the site, and one F atom has moved 1.3 Å towards the defect's site. At a charge of +3, it has 2 F at 1.44 to 1.52 Å, where F had 1 Li at 1.86 Å and 2 Y at 2.31 Å (of which 1 Li is now 2.71 Å away and 2 Y are now 2.88 to 3.27 Å away), and lies 1.2 Å off the site, and one F atom has moved 1.3 Å towards the defect's site.", "Formation energy, not settled: 1.37 eV with the Fermi level in mid-gap (−1.21 eV at the valence-band top and −3.41 eV at the conduction-band bottom), under the conditions of growth that favour the defect most, with chemical potentials, counted from the elements at 0 K, of −1.10 eV for O and −3.31 eV for F, in equilibrium with O₂ gas at 1000 K and 1 bar, solid LiF from the Materials Project, solid K₂YF₅ from the Materials Project and solid YOF from the Materials Project. Where the energy is below zero, the defect would form until it had moved the Fermi level.", "At a charge of 0 the defect can capture an electron from the conduction-band bottom, which frees 5.23 eV. Its luminescence isn't settled, since its levels aren't, so these numbers are only for information. The atoms then move, by 3.8 amu^½ Å in mass-weighted distance, and give 1.96 eV to phonons, so the emission peaks at 3.27 eV. Of that relaxation, 0.59 eV is the correction for the cell's size, mostly for the ions' polarisation beyond it. The motion and its forces are only those within the cell. By the forces that set off that motion, the phonons' mean energy is 45 meV, and so the Huang–Rhys factor is 44. That makes the band 0.70 eV wide at half its height in the cold, and 0.83 eV at 300 K. The two states' parabolas cross 1.4 eV up, which is the classical barrier to capture without light. Any error in HSE06's gap passes into these energies.", "At a charge of +2 at least one starting structure didn't settle, or rearranged the whole cell, and is left out. That near the valence-band top, and at so high a charge, (+3/+2) may not lie in the gap at all, given the error of the correction for the cell's size."]}, "run_times": {"this_property": ["Our DFT code, r²SCAN single point (32 atoms, 24 k-points): 24 s on 4 vCPUs (Intel Xeon).", "Our DFT code, HSE06 single point with band energies (32 atoms, 12 k-points, bands at 3 k-points): 2.0 min on 16 vCPUs (Intel Xeon).", "Our DFT code, r²SCAN single point with band energies (32 atoms, 48 k-points, bands at 4 k-points): 14 s on 16 vCPUs (Intel Xeon).", "Our DFT code, r²SCAN DFPT Γ-point phonons, permittivity and Born charges with their ground state (32 atoms, 24 k-points, further k-points of its own for the field's response): 87 s on 16 vCPUs (AMD EPYC).", "pydefect, finite-size charge corrections, 19 runs: 2 to 3 s each on 4 vCPUs (AMD EPYC), summing to 42 s.", "Its runs, timed or not, include those on the perfect crystal, and any on an element, but not those behind its hull of competing phases."]}}